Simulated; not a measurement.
{"formula": "Sc6Al2O", "space_group": "Fm-3m", "property": "magnetic ground state among collinear orders", "method": {"name": "r²SCAN", "program": "dft", "known_error": "On metals with no moment on V to Ni or in an f shell in our tests, it told rightly whether a magnet has a net moment or is an antiferromagnet in 4 of 7, gave moments to 7 of 18 that have no magnetic order, and made weak magnets' moments several times too large. Its competing phases and elements may have used one too. Put on one zero, their energies agreed within 0.13 meV per atom in nine of ten, but about one magnetic run in fifty ended in another state."}, "notes": ["The moments are spins alone, and a site's is that within a sphere whose radius is about 0.4 of its atom's shortest bond."], "caution": "Some of these results are doubtful; see the notes after them.", "structure": {"cell": {"a": 8.831}, "sites": [["Sc", "24e", 0.2489, 0, 0], ["Al", "8c", 0.25, 0.25, 0.25], ["O", "4a", 0, 0, 0]], "relaxed_in": "r²SCAN", "starting_structure": "a calculated one from the Alexandria database"}, "values": {"magnetic_order": "antiferromagnetic", "kind_of_order_is_decided_in_this_method": false, "net_moment_μB_per_formula_unit": 0.0, "site_moments_μB": {"Sc": [0.14, -0.14]}, "list_of_orders": [{"order": "parallel spins", "energy_meV_per_magnetic_atom": 0}, {"order": "the ground state's order (spins opposed in half of the bridged Sc–Sc pairs at 3.13 Å and all at 4.42 Å)", "energy_meV_per_magnetic_atom": 0.6}, {"order": "spins opposed in 2/3 of the bridged Sc–Sc pairs at 3.13 Å and none at 4.42 Å", "energy_meV_per_magnetic_atom": 4.5}, {"order": "no moments", "energy_meV_per_magnetic_atom": 7.6}]}, "ground_state": {"method": "r²SCAN", "program": "dft", "energy_above_hull_meV_per_atom": 40}, "notes_on_the_results": {"notes": ["By their coarse meshes of k-points, the list's energies can be several meV off.", "The magnetic order is undecided, since the lowest states are too close to rank with confidence. One of them has a net moment of 3.2 μB per formula unit, and the values are for another. Spins are opposed in half of the Sc–Sc pairs at 3.11 Å and in none at 3.14 Å. The spins form (111) layers 2.6 Å apart, two up and two down. The pairs that O bridges at over 140° are Sc–O–Sc at 4.40 Å (180°), all opposed. DFT often gives a metal weak moments that the real one lacks, so this one's may not be real.", "This is the lowest state found from 12 collinear starts. The list's distances and energies, per Sc, are from rougher runs with fewer k-points, on the structure relaxed from parallel spins. With the two compared states relaxed and with the full k-points, this state lies 0.8 meV per Sc below parallel spins.", "In its magnetic order, a distortion strains the crystal by up to 0.4%, which is averaged out in the structure that is given."]}}